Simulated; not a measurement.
{"formula": "MoO3", "space_group": "Pnma", "property": "the gap and the moments in a hybrid functional", "method": {"name": "a hybrid functional, starting from the crystal as relaxed in r²SCAN+rVV10", "program": "dft", "settings": {"hybrid": "B3LYP"}, "run_in": "B3LYP", "as_run": ["The DFT code calculated the crystal as relaxed in r²SCAN+rVV10, with no atom moved, in B3LYP, which has 20% exact exchange at every range, with parameters fitted to molecules."], "in_general": "Bands and any moments are made self-consistent in the hybrid from the ground state's magnetic order, with atoms held and without spin–orbit coupling. The less a crystal screens, the more exact exchange it needs. In our tests against 125 nonmagnetic solids' measured gaps, HSE06 was mostly nearer where PBE0 gave under 5 eV, which averaged 0.5 too wide. PBE0 was nearer above. Beyond 6.5 eV both fell short. The DFT code gives the levels and the moments, and our own scripts find the band edges among them."}, "notes": ["The DFT code calculated the crystal as relaxed in r²SCAN+rVV10, with no atom moved, in B3LYP, which has 20% exact exchange at every range, with parameters fitted to molecules."], "structure": {"cell": {"a": 13.766, "b": 3.677, "c": 3.907}, "sites": [["Mo", "4c", 0.105, 0.25, 0.0779], ["O", "4c", 0.0889, 0.25, 0.5205], ["O", "4c", 0.2256, 0.25, 0.0345], ["O", "4c", 0.4338, 0.25, 0.4999]], "relaxed_in": "r²SCAN+rVV10", "starting_structure": "a measured one from the Crystallography Open Database"}, "values": {"band_gap_by_B3LYP_in_eV": 3.63}, "notes_on_the_results": {"notes": ["Band gap (B3LYP): 3.63 eV, indirect, from the zone-boundary point k = (0, 0.5, 0.5) to Γ. The least direct gap is 4.56 eV, at Γ. r²SCAN+rVV10's own gap is 2.32 eV, and its least direct gap is 3.19 eV. Here k is in the reciprocal axes of the conventional cell."]}, "run_times": {"this_calculation": ["B3LYP single point with band energies (16 atoms, 50 k-points, bands at 5 k-points): 44 s on 16 vCPUs (AMD EPYC)."]}}